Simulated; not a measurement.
{"formula": "LuN", "space_group": "Fm-3m", "property": "relaxed structure and ground state", "method": {"name": "PBE", "program": "VASP 6.6.1", "in_general": "The crystal is relaxed with density functional theory in VASP, a plane-wave PAW code, using PBE, a GGA functional, with spin. DFT starts from a learned potential's guess (PET-MAD or PET-OMat) where that lies near the starting structure, and from the starting structure too where the guess goes far. A few collinear magnetic orders are tried wherever a moment survives, and the relaxation keeps the starting symmetry unless such an order lowers it. All this is at 0 K, for perfectly ordered crystals, without zero-point energy, spin–orbit coupling, a Hubbard U or long-range dispersion forces. VASP gives the energies, forces and stresses, and our own optimiser moves the atoms and the cell, with the stress corrected for the finite cutoff."}, "structure": {"cell": {"a": 4.772}, "sites": [["Lu", "4a", 0, 0, 0], ["N", "4b", 0.5, 0.5, 0.5]], "relaxed_in": "PBE", "starting_structure": "a measured one from the Crystallography Open Database", "before_relaxation": {"space_group": "Fm-3m", "cell": {"a": 4.766}, "sites": [["Lu", "4a", 0, 0, 0], ["N", "4b", 0.5, 0.5, 0.5]]}}, "values": {"volume_Å3_per_atom": 13.59, "density_g_per_cm3": 11.55, "formation_energy_eV_per_atom": -1.744, "band_gap_eV": 0.0, "magnetic_order": "none"}, "measured": ["Measured at an unlisted temperature: a = 4.766 Å (Wyckoff, Crystal Structures, volume 1, 1963; COD 9008670). The relaxed volume is 0.4% larger."], "notes_on_the_results": {"notes": ["Relaxed LuN: space group Fm-3m, 2 atoms in the primitive cell, 13.59 Å³ per atom, 11.55 g/cm³", "Neighbours: Lu has 6 N at 2.39 Å and 12 Lu at 3.37 Å [LuN₆ octahedron]. N has 6 Lu at 2.39 Å.", "Formation energy: −1.744 eV per atom, from hcp Lu (space group P6_3/mmc) and N₂ molecules.", "Magnetism: no moments. No lower state came from starting with parallel spins.", "Band gap (PBE): none, as the valence and conduction bands overlap, by at least 0.08 eV. The density of states at the Fermi level, averaged over about 0.1 eV, is under 0.02 per eV per atom."]}, "run_times": {"this_calculation": ["VASP, PBE single point, 3 runs (2 atoms, light settings): from 8 s (11×11×11 k-mesh) to 13 s (11×11×11 k-mesh, spin-polarised) on 16 vCPUs, summing to 31 s.", "The learned potential PET-OMat, finite-difference Hessian to precondition DFT's relaxation, 2 runs (2 atoms): 8 s each on 4 vCPUs (Intel Xeon).", "VASP, PBE relaxation, 2 runs (2 atoms, 2 steps): 14 s (12×12×12 k-mesh) and 20 s (16×16×16 k-mesh) on 16 vCPUs.", "VASP, PBE single point with band energies (2 atoms, 12×12×12 k-mesh, bands at 534 k-points): 31 s on 16 vCPUs (AMD EPYC).", "Together these used 27 vCPU-minutes."]}}